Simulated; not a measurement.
{"formula": "C16H12N6O6", "space_group": "P2_1/c", "property": "effective masses", "method": {"name": "r²SCAN+rVV10 without spin–orbit coupling or phonons, as the bare bands' conductivity masses, averaged over each edge's carriers at 300 K", "program": "The DFT code and BoltzTraP2 26.3.1"}, "notes": ["A carrier's mass is the harmonic mean over directions.", "The distance to the next band is the least at one k-point, among the states within 0.1 eV of the edge.", "Values are capped at 50 mₑ. A heavier mass is only rough, and the interpolation's noise can make it far too light.", "Coordinates of k are in the reciprocal axes of the conventional cell."], "caution": "The crystal's structure or ground state is in some doubt; see the notes after the results.", "structure": {"cell": {"a": 6.997, "b": 8.191, "c": 14.012, "beta": 108.85}, "sites": [["C", "4e", 0.0064, 0.0317, 0.3505], ["C", "4e", 0.0854, 0.5846, 0.4151], ["C", "4e", 0.0847, 0.1214, 0.4384], ["C", "4e", 0.1383, 0.5687, 0.8231], ["C", "4e", 0.2903, 0.5439, 0.4575], ["C", "4e", 0.3705, 0.0767, 0.9071], ["C", "4e", 0.3942, 0.009, 0.468], ["C", "4e", 0.4063, 0.6223, 0.5476], ["H", "4e", -0.0101, 0.2058, 0.4622], ["H", "4e", 0.0934, 0.6421, 0.7553], ["H", "4e", 0.1507, 0.5386, 0.1956], ["H", "4e", 0.3563, 0.192, 0.1754], ["H", "4e", 0.428, 0.6589, 0.8553], ["H", "4e", 0.4755, 0.7615, 0.7242], ["O", "4e", 0.2695, 0.1493, 0.8304], ["O", "4e", 0.3403, 0.7295, 0.5916], ["O", "4e", 0.4987, 0.712, 0.2955], ["N", "4e", 0.0832, 0.1208, 0.1209], ["N", "4e", 0.277, 0.1083, 0.4976], ["N", "4e", 0.3314, 0.5778, 0.8817]], "relaxed_in": "r²SCAN+rVV10", "starting_structure": "a measured one from the Crystallography Open Database"}, "values": {"electron_mass_mₑ": 4.8, "electron_masses_by_direction_mₑ": {"along a": 2.7, "along b": 3.9, "normal to the ab plane": "over 50"}, "electron_density_of_states_mass_mₑ": 7.0, "effective_density_of_conduction_states_at_300_K_per_cm3": 4.6e+20, "conduction_bottom_at": "zone-boundary point k = (0, 0.5, 0.5)", "distance_to_the_next_conduction_band_eV": 0.0, "hole_mass_mₑ": 3.3, "hole_masses_by_direction_mₑ": {"along a": 1.3, "along b": 7.5, "normal to the ab plane": "over 50"}, "hole_density_of_states_mass_mₑ": 5.6, "effective_density_of_valence_states_at_300_K_per_cm3": 3.3e+20, "valence_top_at": "Γ", "distance_to_the_next_valence_band_eV": 0.0}, "ground_state": {"method": "r²SCAN+rVV10", "program": "dft", "energy_above_hull_meV_per_atom": 270, "magnetic_order": "none"}, "notes_on_the_results": {"notes": ["Electrons, whose edge lies at the zone-boundary point k = (0, 0.5, 0.5): 2.69 mₑ along a, 3.88 along b and 1400 normal to the ab plane, with a harmonic mean of 4.76. Their density-of-states mass, with all bands and valleys, is 6.97 mₑ. Two bands meet at the edge, to within 5 meV.", "Holes, whose edge lies at Γ: 1.30 mₑ along a, 7.52 along b and 520 normal to the ab plane, with a harmonic mean of 3.32. Their density-of-states mass, with all bands and valleys, is 5.61 mₑ. At the edge's own wavevector, the next band lies 0.01 eV lower. Among the states within 0.1 eV of the edge, that vertical distance falls to zero.", "The remaining notes are on the crystal's structure and ground state.", "Its volume ends 7% smaller than in the measured structure from which it began. The calculation leaves out thermal and zero-point expansion.", "In our tests on crystals of molecules, so narrow a gap in r²SCAN+rVV10 was typically 25 to 40% narrower than HSE06's, which may itself be too narrow."], "on_the_method": {"known_error": "We have no test on crystals of molecules or on bands as narrow as its electrons' and holes', whose masses depend strongly on the functional, and whose real carriers often hop as small polarons."}}, "run_times": {"this_property": ["r²SCAN+rVV10 single point with band energies, 6 runs (80 atoms, 18 k-points): from 6 s (bands at 1 k-point) to 53 s (bands at 320 k-points) on 16 vCPUs (AMD EPYC), summing to 3.2 min.", "BoltzTraP2, band interpolation and Boltzmann transport (80 atoms, 8 bands, 330 irreducible k-points): 3 s on 4 vCPUs (AMD EPYC).", "Together these used 52 vCPU-minutes."]}}